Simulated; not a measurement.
{"material": "amorphous Sn₇Se₉₃", "family": "selector and phase-change alloys", "design": {"base": "Se", "second": "Sn", "second_percent": 7, "third": null, "third_percent": 0, "fourth": null, "fourth_percent": 0}, "nominal_atomic_percent": {"Se": 93.0, "Sn": 7.0}, "method": "One cell of this glass, which learned potentials quenched from the melt and DFT then relaxed. One cell's values scatter about the glass's. The melts were cooled under a load, which was chosen to bring six trial glasses near their measured densities. So fast a quench leaves more disorder than a real glass has, and the composition may really crystallise or unmix. VASP then calculated the cells in r²SCAN+rVV10 at one k-point, without spin. A cell counts as relaxed if no force is over 0.15 eV/Å. A learned potential proposes how the ions follow a strain or a field, and directions in which it slides are pinned. That can leave one cell's modulus a fifth too high. The moduli are Voigt's averages, an upper bound. Neighbours are counted within 0.4 Å of the sum of their covalent radii but not across four-membered rings, and their means are over the atoms. The mean bond length averages each kind of bond's median. The formation energy is from the elements' crystals and molecules, whose runs had their own cutoff and k-meshes, with no correction. The electrons' responses are plain r²SCAN's. The spectrum is of independent electrons on a finer mesh, with the empty bands raised by HSE06's shift. Tauc's line is fitted where α is 100,000 to 400,000 per cm. The index is at 1550 nm, from that spectrum alone. The index leaves out the defects' absorption, below the Tauc gap or under 0.25 eV in r²SCAN. A nearly gapless cell's index can be a fifth from the others'.", "check_against_measurements": {"summary": "Against measurements on chalcogenide films and glasses, this method's mean error, and its root-mean-square error in a change, were: density 3% low and 4% (32 cases, and 1 with no value); Young's modulus 14% low and 20% (32 cases); index 7% high and 11% (18 cases); dielectric constant κ 4% high and 24% (8 cases, and 2 with no value); Tauc gap 22% low and 29% (27 cases). Over amorphous materials of all sorts, they were 1% high and 2% for 50 bond lengths, and 1% high and 13% for 53 coordination numbers. Between like materials the Tauc gap did no better than predicting no change. There were too few cases to judge dielectric constant κ. No formation energy or thermal conductivity was compared.", "properties": {"density": {"bar": "met", "least_change_taken_as_resolved": "10%"}, "Young's modulus": {"bar": "missed, with an error in a change of 20%, against a bar of 13% and 44% for predicting no change", "least_change_taken_as_resolved": "22%"}, "refractive index": {"bar": "missed, with an error in a change of 11%, against a bar of 3.5% and 22% for predicting no change", "least_change_taken_as_resolved": "13%"}, "mean bond length": {"bar": "missed, with an error in a change of 2.7% among films, against a bar of 2% and 22% for predicting no change", "least_change_taken_as_resolved": "4%"}, "mean coordination number": {"bar": "missed, with an error in a change of 13% (15% among films), against a bar of 10% and 69% for predicting no change", "least_change_taken_as_resolved": "17%"}}, "failed": {"Tauc gap, between like materials": "an error in a change of 29%, against a bar of 9% and 24% for predicting no change"}}, "atoms_in_the_cell": {"Se": 93, "Sn": 7}, "density_g_per_cm3": 4.353, "youngs_modulus_gpa": 12.271, "mean_coordination": 2.16, "mean_bond_length_angstrom": 2.419, "formation_energy_ev_per_atom": 0.012, "refractive_index": 2.683, "tauc_gap_ev": 1.327, "bulk_modulus_gpa": 10.62, "shear_modulus_gpa": 4.693, "hse06_gap_between_levels_at_gamma_ev": 1.503, "failures": ["It gave no response to a field. The electrons didn't reach self-consistency."], "structure_from_the_learned_potential": {"cubic_cell_side_angstrom": 14.702, "positions_angstrom": {"Se": [[3.205, 12.324, 1.115], [14.103, 7.835, 8.911], [7.978, 14.172, 2.235], [4.108, 5.779, 2.387], [3.046, 12.82, 11.775], [6.603, 7.281, 9.165], [14.105, 7.309, 14.416], [13.224, 2.15, 3.805], [14.314, 3.798, 5.124], [5.96, 0.663, 12.113], [14.351, 2.032, 1.794], [4.65, 8.057, 5.633], [7.745, 9.277, 4.423], [4.103, 8.823, 12.618], [13.608, 6.206, 1.685], [5.453, 14.635, 9.934], [11.959, 9.242, 6.556], [12.085, 13.821, 8.287], [9.941, 8.58, 13.226], [4.442, 0.54, 6.58], [1.012, 7.566, 5.869], [6.358, 12.617, 5.388], [10.041, 14.415, 11.589], [2.109, 2.046, 11.073], [2.638, 9.252, 5.838], [0.746, 4.33, 8.635], [12.539, 10.73, 12.038], [14.61, 13.481, 0.664], [0.916, 13.401, 4.839], [7.419, 12.66, 7.467], [7.478, 5.894, 5.715], [10.0, 0.657, 2.529], [14.404, 2.295, 13.11], [4.356, 4.622, 13.091], [9.871, 3.094, 13.131], [2.435, 5.217, 10.028], [2.355, 4.228, 2.265], [13.055, 7.492, 11.077], [4.762, 13.432, 2.533], [11.608, 13.686, 2.751], [0.442, 11.533, 14.129], [9.605, 4.965, 1.332], [13.109, 1.58, 11.33], [12.385, 14.069, 11.739], [3.336, 6.506, 8.316], [1.492, 6.407, 13.841], [3.016, 2.516, 3.748], [2.198, 9.515, 10.207], [1.152, 14.153, 8.51], [5.695, 8.539, 3.56], [12.923, 5.665, 5.202], [6.482, 4.205, 4.411], [12.003, 9.179, 4.18], [11.174, 10.848, 10.111], [12.291, 13.613, 0.439], [8.585, 14.692, 7.693], [2.74, 8.329, 14.426], [10.3, 10.886, 6.743], [6.403, 9.518, 8.506], [6.463, 3.626, 8.819], [6.378, 2.252, 1.136], [9.438, 0.791, 13.557], [11.013, 2.477, 7.038], [9.707, 5.74, 4.991], [7.983, 3.979, 12.11], [14.049, 11.729, 4.49], [13.246, 5.184, 11.133], [6.247, 8.282, 13.498], [3.487, 11.369, 9.879], [11.553, 4.556, 7.948], [4.009, 4.715, 6.857], [8.958, 7.179, 9.343], [6.404, 9.839, 0.503], [10.967, 10.617, 13.796], [2.257, 3.079, 7.337], [6.91, 11.915, 14.093], [0.427, 10.311, 2.713], [13.057, 3.224, 0.134], [8.443, 2.98, 9.976], [8.787, 12.684, 0.458], [7.826, 5.903, 0.13], [0.773, 12.585, 12.014], [7.006, 10.564, 10.528], [11.348, 12.871, 6.156], [0.093, 10.003, 9.076], [1.964, 12.724, 6.843], [9.946, 6.705, 2.891], [7.75, 2.34, 4.968], [11.152, 4.443, 10.266], [7.81, 11.545, 3.845], [2.722, 10.598, 2.696], [12.924, 1.068, 7.377], [2.617, 0.97, 14.649]], "Sn": [[6.648, 1.619, 7.19], [9.241, 9.261, 10.831], [3.946, 2.103, 12.794], [5.613, 4.644, 0.64], [14.099, 7.634, 3.819], [3.243, 0.957, 8.954], [4.194, 1.163, 1.923]]}}, "structure_relaxed_by_dft": {"cubic_cell_side_angstrom": 14.61, "positions_angstrom": {"Se": [[3.946, 11.76, 1.603], [14.22, 7.828, 8.643], [8.063, 14.142, 2.619], [4.093, 5.572, 2.464], [3.115, 12.661, 11.83], [7.384, 7.135, 8.709], [13.505, 7.981, 14.332], [12.364, 2.893, 2.811], [13.838, 3.815, 4.457], [6.094, 0.463, 12.448], [13.774, 2.257, 1.103], [4.665, 7.437, 5.445], [7.736, 9.156, 4.783], [3.371, 9.673, 13.972], [13.306, 6.537, 1.526], [6.0, 13.915, 10.356], [12.226, 9.341, 6.566], [12.613, 14.144, 8.172], [9.932, 7.835, 12.47], [4.421, 0.41, 6.835], [1.024, 7.284, 5.624], [6.436, 12.489, 5.618], [10.102, 0.061, 11.947], [2.714, 1.862, 10.374], [2.79, 8.758, 6.036], [0.253, 4.425, 8.566], [12.038, 10.763, 12.659], [14.318, 13.523, 0.545], [1.065, 13.318, 4.76], [7.492, 12.475, 7.717], [7.265, 5.519, 5.643], [10.118, 0.644, 2.816], [14.593, 2.629, 12.314], [3.935, 4.387, 12.969], [9.961, 3.597, 13.017], [1.796, 5.059, 10.248], [2.178, 4.206, 2.264], [12.807, 7.803, 10.62], [4.657, 13.53, 3.027], [11.68, 13.503, 3.112], [0.573, 11.57, 14.191], [9.252, 5.352, 1.068], [13.19, 1.51, 10.777], [12.401, 14.248, 11.964], [3.069, 6.287, 8.7], [0.785, 7.145, 13.182], [2.713, 2.348, 3.597], [2.136, 9.343, 10.425], [1.61, 13.056, 8.476], [5.78, 8.47, 3.643], [12.758, 5.787, 5.036], [6.215, 3.793, 4.427], [11.882, 9.311, 4.195], [11.447, 11.11, 10.376], [12.068, 12.8, 0.899], [8.69, 14.512, 7.805], [2.52, 7.576, 0.062], [10.581, 10.982, 7.044], [6.41, 9.242, 8.706], [6.332, 3.415, 8.985], [6.157, 2.113, 0.962], [9.73, 1.406, 13.841], [10.894, 2.521, 6.788], [9.437, 5.652, 4.75], [7.862, 4.098, 12.09], [14.058, 11.684, 4.399], [12.868, 5.475, 10.884], [5.536, 9.247, 13.107], [3.894, 10.757, 10.365], [11.115, 4.651, 7.707], [3.736, 4.544, 7.281], [9.562, 7.798, 7.977], [6.932, 9.783, 0.27], [9.993, 9.941, 13.532], [1.708, 3.221, 7.175], [6.795, 12.14, 14.23], [0.563, 10.3, 2.67], [13.348, 3.811, 13.889], [8.341, 2.782, 10.117], [8.677, 13.095, 0.499], [7.327, 6.073, 14.52], [0.831, 12.281, 11.939], [7.545, 10.284, 10.517], [11.532, 12.982, 6.328], [0.486, 9.946, 8.71], [2.343, 12.239, 6.419], [9.423, 6.933, 2.792], [7.576, 1.988, 5.044], [10.81, 4.537, 10.057], [7.926, 11.393, 4.144], [2.888, 10.346, 3.151], [12.978, 1.343, 6.756], [2.448, 0.704, 14.361]], "Sn": [[6.658, 1.441, 7.379], [9.846, 9.075, 10.199], [3.947, 1.851, 12.585], [5.353, 4.5, 0.492], [13.951, 7.791, 3.695], [3.69, 14.421, 9.257], [3.946, 1.037, 1.767]]}}, "run_times": ["melt and quench on a learned NEP in LAMMPS, and an anneal on PET-MAD-S 1.6, 6 runs (100 atoms): 1,297 to 1,346 s each on 4 vCPUs (AMD EPYC).", "r²SCAN+rVV10 relaxation in VASP, 6 runs (100 atoms): 724 to 2,527 s each on 16 vCPUs (AMD EPYC, Intel Xeon).", "r²SCAN response to a field in VASP, 2 runs (100 atoms): 2,665 to 3,244 s each on 16 vCPUs (AMD EPYC).", "r²SCAN+rVV10 force constants in VASP, 2 runs (100 atoms): 644 to 699 s each on 16 vCPUs (AMD EPYC).", "r²SCAN+rVV10 elastic constants in VASP, 5 runs (100 atoms): 924 to 2,716 s each on 16 vCPUs (AMD EPYC, Intel Xeon).", "HSE06 levels in VASP, 4 runs (100 atoms): 194 to 273 s each on 16 vCPUs (AMD EPYC, Intel Xeon).", "r²SCAN optical spectrum in VASP, 4 runs (100 atoms): 635 to 715 s each on 16 vCPUs (AMD EPYC).", "r²SCAN response to a field in VASP, with no result, 2 runs: 69 to 7,841 s each on 16 vCPUs (AMD EPYC, Intel Xeon).", "r²SCAN+rVV10 elastic constants in VASP, with no result: 1,234 s on 16 vCPUs (AMD EPYC)."]}